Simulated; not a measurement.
{"formula": "Ba2CaPd3O6", "space_group": "Fmmm", "property": "point defect", "of": {"defect": "F on O's site", "site": ["O", "32p", 0.1875, 0.1171, 0.3986]}, "method": {"name": "r²SCAN supercell at one k-point, searched from several starting structures in PBEsol, relaxed in VASP, given its energies by single points in our DFT code, corrected for its size, and set against HSE06's band edges", "program": "VASP 6.6.1 for the supercells' structures, with our DFT code for their energies, our DFT code for the band edges and the permittivity, and pydefect 0.10.1 for the correction", "known_error": "Twenty donors' levels were 0.15 eV from measured ones on average, but the seven deeper than 0.1 eV were 0.4 off and the worst 1.4; formation energies were 0.5 eV off for Schottky and Frenkel pairs, nearly all in halides, and a like calculation of neutral oxygen vacancies was 0.8 eV off. All those tests but the oxygen vacancies' had VASP's energies for the supercells, and not our DFT code's. The cells weren't relaxed again in our DFT code, which would usually change the energies only slightly. A capture's relaxation and emission peak are more sensitive to that."}, "notes": ["A charge more negative than −1 would be unusual for this defect, and isn't counted. Its last electrons may be trapped on the host's atoms beside it. Whether a charge more negative than −1 is stable isn't known, since that turns on an energy that this method can't give.", "F₂ and O₂ are taken as no richer than at 1000 K and 1 bar, and all else is at 0 K.", "Only the nearest neighbours are listed, so longer bonds may be left out. In such a compound of Pd, HSE06's gap may be too wide as well as too narrow, and the levels' depths err with it. The edges' error also passes into the formation energies of charged states, and of those with a shallow or localised carrier.", "The remaining notes are on the crystal's structure and ground state.", "In our tests on compounds of Rh, Ir, Pd, Pt or Au with oxygen or a halogen, the gap in r²SCAN was typically 30 to 50% narrower than HSE06's, which may itself be too wide."], "caution": "Some of these results are doubtful; see the notes after them.", "values": {"host_band_gap_eV": 3.06, "stable_charges": [1, 0, -1], "further_charges_may_be_stable": true, "transition_levels": [{"charges": "+1/0", "above_valence_band_eV": 1.39, "below_conduction_band_eV": 1.67}, {"charges": "0/-1", "above_valence_band_eV": 1.73, "below_conduction_band_eV": 1.33}], "formation_energy_with_fermi_level_at_valence_band_top_eV": {"+1": 0.57, "0": 1.97, "-1": 3.69}, "formation_energy_with_fermi_level_in_mid_gap_eV": 1.97, "growth_for_these_energies": {"favours_the_defect": "most", "chemical_potentials_from_elements_at_0_K_eV": {"F": -4.03, "O": -1.45}, "in_equilibrium_with": ["elemental Pd", "solid CaPd₃O₄ from the Materials Project", "solid BaF₂ from the Materials Project", "solid CaO from the Materials Project"]}, "unpaired_electrons": {"+1": 0, "0": 1, "-1": 0}, "capture_of_a_carrier": {"charge_before": 1, "captures": "electron", "zero_phonon_line_eV": 1.67, "relaxation_energy_eV": null, "mean_phonon_energy_meV": null, "huang_rhys_factor": null, "classical_barrier_to_nonradiative_capture_eV": null, "emission_peak_if_radiative_eV": null, "emission_width_at_300_K_eV": null}}, "structure": {"cell": {"a": 8.768, "b": 11.472, "c": 15.015}, "sites": [["Ba", "8f", 0.25, 0.25, 0.25], ["Ba", "8h", 0, 0.2319, 0], ["Ca", "8i", 0, 0, 0.3291], ["Pd", "8g", 0.3257, 0, 0], ["Pd", "16n", 0.1584, 0, 0.1516], ["O", "16m", 0, 0.1175, 0.1947], ["O", "32p", 0.1875, 0.1171, 0.3986]], "relaxed_in": "r²SCAN", "starting_structure": "a measured one from the Crystallography Open Database"}, "ground_state": {"method": "r²SCAN", "program": "our DFT code", "energy_above_hull_meV_per_atom": 0, "magnetic_order": "none"}, "notes_on_the_results": {"notes": ["Charges from +1 to −3 were calculated, in a supercell of 96 atoms whose images lie 11.5 Å apart. There, at one mean-value k-point, away from Γ, VASP relaxed 22 defect structures with PBEsol, and then, with r²SCAN, the best at each charge that the defect held. A relaxation stops, often at its first step in the second functional, once it is predicted to gain under 4 meV more in the first or 8 meV in the second, and that gain is counted. One that runs out of steps may have up to 50 meV left. The size correction (after Kumagai and Oba) uses a static permittivity of 12 to 67 by axis. Of two sites it is on the one that is lowest at a charge of +1, by 0.17 eV in PBEsol. Its other charges were started only there, and on another site its levels may differ.", "Aligned by the mean electrostatic potential, HSE06's valence-band top lies 0.81 eV below r²SCAN's, and its conduction-band bottom 0.57 eV above r²SCAN's, whose gap is 1.68 eV with the supercell's settings. Unless it is said below, a deep level stays put while those edges move, so its depth changes by that edge's shift.", "The formation energies and levels are from single points in our DFT code with r²SCAN, at the same k-point, on the structures that VASP relaxed: the perfect cell's and the defect's at charges of +1, 0, −1, −2 and −3. The elements' energies are our DFT code's too, as the chemical potentials are. The structures, the spins, the orbitals that decide which states count and the relaxation that follows a capture are VASP's. So are r²SCAN's own gap and band edges above, and the energy by which the perfect crystal traps a carrier, which therefore compares only roughly with the energies here.", "At a charge of +1, it has 2 Pd at 2.15 to 2.20 Å, 1 Ca at 2.39 Å and 2 Ba at 2.76 to 3.02 Å, where O had 2 Pd at 2.04 Å, 1 Ca at 2.37 Å and 2 Ba at 2.76 to 2.83 Å. At a charge of 0, with one unpaired electron and 63% of the atoms' spin on one Pd, it has 2 Pd at 2.18 to 2.58 Å, 1 Ca at 2.36 Å and 2 Ba at 2.69 to 2.79 Å, where O had 2 Pd at 2.04 Å, 1 Ca at 2.37 Å and 2 Ba at 2.76 to 2.83 Å, and lies 0.5 Å off the site. At a charge of −1, it has 1 Ca at 2.26 Å, 2 Ba at 2.50 to 2.54 Å and 1 O at 2.72 Å, where O had 2 Pd at 2.04 Å, 1 Ca at 2.37 Å and 2 Ba at 2.76 to 2.83 Å (of which 2 Pd are now 2.86 to 3.07 Å away), and lies 1.1 Å off the site. At a charge of −2, with one unpaired electron and 74% of the atoms' spin on two Pd, it has 1 Ca at 2.22 Å, 3 Ba at 2.51 to 3.06 Å and 2 O at 2.59 to 2.62 Å, where O had 2 Pd at 2.04 Å, 1 Ca at 2.37 Å and 2 Ba at 2.76 to 2.83 Å (of which 2 Pd are now 3.13 to 3.30 Å away), and lies 1.6 Å off the site. At a charge of −3, it has 1 Ca at 2.22 Å, 3 Ba at 2.52 to 2.90 Å and 2 O at 2.57 Å, where O had 2 Pd at 2.04 Å, 1 Ca at 2.37 Å and 2 Ba at 2.76 to 2.83 Å (of which 2 Pd are now 3.18 to 3.35 Å away), and lies 1.7 Å off the site.", "At a charge of +1 the defect can capture an electron from the conduction-band bottom, which frees 1.67 eV. The energy that the atoms then give to phonons is uncertain, since before they move the captured carrier may lie partly in a band, so it isn't given, and nor is what follows from it. Any error in HSE06's gap passes into these energies. The electron is taken from its band's edge, though by this method it first traps itself in this crystal, by 0.82 eV, which would lower the zero-phonon line by as much.", "These numbers aren't settled, and are only for information. With the Fermi level at the valence-band top, the formation energy came out at 5.98 eV at a charge of −2 and 8.82 eV at −3. Counted from the valence-band top, the runs put the level (−1/−2) at 2.29 eV and the level (−2/−3) at 2.84 eV."]}, "run_times": {"this_property": ["Our DFT code, r²SCAN single point (24 atoms, 32 k-points): 20 s on 4 vCPUs (Intel Xeon).", "Our DFT code, HSE06 single point with band energies (24 atoms, 32 k-points, bands at 5 k-points): 2.7 min on 16 vCPUs (AMD EPYC).", "Our DFT code, r²SCAN single point with band energies (24 atoms, 63 k-points, bands at 4 k-points): 27 s on 4 vCPUs (Intel Xeon).", "Our DFT code, r²SCAN DFPT Γ-point phonons, permittivity and Born charges with their ground state (24 atoms, 45 k-points, further k-points of its own for the field's response): 1.9 min on 16 vCPUs (AMD EPYC).", "Our DFT code, r²SCAN DFPT Γ-point phonons with their ground state (24 atoms, 189 k-points): 3.7 min on 16 vCPUs (AMD EPYC).", "pydefect, finite-size charge corrections, 24 runs: 2 to 4 s each on 4 vCPUs, summing to 62 s.", "Our DFT code, r²SCAN single point, 6 runs (96 atoms, 1 k-point): from 53 s to 3.7 min (spin-polarised) on 4 vCPUs (Intel Xeon), summing to 10 min.", "Its runs, timed or not, include those on the perfect crystal, and any on an element, but not those behind its hull of competing phases."]}}